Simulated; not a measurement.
{"formula": "Ta5In", "space_group": "Cmmm", "property": "relaxed structure and formation energy", "method": {"name": "r²SCAN", "program": "dft", "known_error": "On alloys and other crystals with few anions or none in our tests, it missed measured formation enthalpies by 0.05 eV per atom and volumes by 1.5% on average. Its competing phases and elements may have used any of our builds. Put on one zero, their energies agreed within 0.13 meV per atom in nine of ten, but about one magnetic run in fifty ended in another state."}, "notes": ["A learned potential took the relaxation's first steps, and DFT finished it. No distortion of lower symmetry was looked for, except any that an order of spins or orbitals brings, so the crystal may be unstable against one.", "The values with spin–orbit coupling rest on a further run, with no atom moved. All the others leave it out.", "The hull is built from a list of measured and predicted phases of these elements, in the same method. Most of those were relaxed by a learned potential and then loosely by DFT, which in a few left the potential's cell as it was.", "In our tests the cohesive energies of 22 transition metals missed by 0.4 eV per atom on average, and a compound carries its elements' errors in proportion.", "The states at the Fermi level are averaged over about 0.1 eV.", "A label such as Ta1 counts that element's sites, in the structure's order.", "The formation energy is relative to bcc Ta and tetragonal In.", "Our list of phases has no other structure of this formula, so none was compared."], "values": {"formation_energy_eV_per_atom": 0.023, "energy_above_hull_meV_per_atom": 31, "cohesive_energy_eV_per_atom": 7.01, "band_gap_eV": 0.0, "states_at_fermi_level_per_eV_per_atom": 0.87, "unenhanced_sommerfeld_coefficient_mJ_per_K2_per_mol_of_atoms": 2.04, "density_g_per_cm3": 15.29, "volume_Å3_per_atom": 18.46, "magnetic_order": "none", "formation_energy_with_spin_orbit_eV_per_atom": 0.018, "band_gap_with_spin_orbit_eV": 0.0, "states_at_fermi_level_with_spin_orbit_per_eV_per_atom": 0.9, "dimensions_of_bonding": 3, "is_polar": false, "nearest_neighbours_Å": {"Ta–Ta": 2.8, "Ta–In": 2.91}, "neighbours": {"Ta1": "10 Ta (4 at 2.82, 4 at 3.38 and 2 at 3.42 Å) and 4 In at 2.91 Å", "Ta2": "12 Ta at 2.80 to 3.42 Å and 2 In at 2.97 Å", "Ta3": "12 Ta (8 at 2.80 to 2.91 and 4 at 3.36 to 3.42 Å) and 2 In at 3.25 Å", "In": "12 Ta (4 at 2.91, 4 at 2.97 and 4 at 3.25 Å) and 2 In at 3.42 Å"}, "lowest_mixture_of_other_formulas": [{"formula": "Ta", "space_group": "P-42_1m", "share_of_atoms": 0.833, "formation_energy_eV_per_atom": -0.01, "lies_below_the_elements_reference": true, "structure_is_from": "the Materials Project"}, {"formula": "In", "share_of_atoms": 0.167}], "energy_above_that_mixture_meV_per_atom": 31}, "structure": {"cell": {"a": 4.698, "b": 13.771, "c": 3.424}, "sites": [["Ta", "2a", 0, 0, 0], ["Ta", "4i", 0, 0.3238, 0], ["Ta", "4j", 0, 0.1627, 0.5], ["In", "2c", 0.5, 0, 0.5]], "relaxed_in": "r²SCAN", "before_relaxation": {"source": "a calculated one from the Alexandria database", "space_group": "Cmmm", "cell": {"a": 4.68, "b": 13.825, "c": 3.467}, "sites": [["Ta", "2a", 0, 0, 0], ["Ta", "4i", 0, 0.324, 0], ["Ta", "4j", 0, 0.1626, 0.5], ["In", "2c", 0.5, 0, 0.5]]}}, "notes_on_the_results": {"notes": ["No lower state came from starting with parallel or opposed spins."]}, "run_times": {"relaxation_and_ground_state": ["The learned potential PET-MAD, first guess at the structure, which DFT may not use (6 atoms): 12 s on 4 vCPUs (AMD EPYC).", "r²SCAN single point, 11 runs (6 atoms): from 6 s (270 k-points, light settings) to 15 s (270 k-points, spin-polarised, light settings) on 4 vCPUs (AMD EPYC), summing to 2.1 min.", "r²SCAN relaxation (6 atoms, 336 k-points, 8 steps): 16 s on 4 vCPUs (AMD EPYC).", "r²SCAN single point with band energies (6 atoms, 384 k-points, bands at 334 k-points): 4 s on 16 vCPUs (AMD EPYC).", "r²SCAN single point with density of states (6 atoms, 243 k-points, 1,944-point k-mesh for the density of states): 12 s on 4 vCPUs (AMD EPYC).", "r²SCAN+SOC single point with density of states (6 atoms, 243 k-points, 1,944-point k-mesh for the density of states): 19 s on 16 vCPUs (AMD EPYC).", "Together these used 17 vCPU-minutes."]}}